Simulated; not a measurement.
{"material": "Al0.83Sc0.17N with In on 12.5% of the cation sites, stress-free", "series": ["Wurtzites with 6 In on cation sites, in a cell of 48 formula units, stress-free: the host changes", "Al0.83Sc0.17N with 6 X on cation sites, in a cell of 48 formula units, stress-free: the element X changes", "Al0.83Sc0.17N with n In on cation sites, in a cell of 48 formula units, stress-free: the number n changes"], "method": "Plane-wave PAW DFT in our DFT code, with static nuclei, in a neutral periodic cell of 48 formula units, Al34Sc8In6N48. Structures were searched with the learned potential PET-MAD, which also proposed the steps, and relaxed on r²SCAN+rVV10's forces at the k-point (¼, ¼, ¼). Values in r²SCAN, PBEsol and LDA are each relaxed again in that functional, on its own lattice, and HSE06's are single points on the r²SCAN+rVV10 structures. Energies, gaps and charges are taken on four k-points that include Γ, after a search for lower electronic states, which also tries spin in the main method, and in the others if the gap is narrow. A gap is between the last filled and the first empty level there, a defect's included. The smooth cutoff is centred at 570 eV, or 510 eV in HSE06. The cell's size and c/a are free, and it keeps its hexagonal or cubic shape. The cations are in one fixed quasi-random arrangement. Coordinations are Hoppe's effective ones, with their weighted bond lengths. The layered structure is the wurtzite's own cell, relaxed with each column's mean buckling held at zero, so it needn't be a minimum. Rock salt and zinc blende have a quasi-random arrangement of their own. Two cells' levels are lined up by the mean electrostatic potential at their N atoms. There is no vibrational, surface or interface energy.", "known_errors": ["The checks against measurements give mean differences, for r²SCAN+rVV10 unless another method is named. Our marks were set beforehand. A value's is in brackets, and changes between compositions or stresses have to be within 50% of their size, with 80% going the right way.", "The lattice constant a, against AlScN and GaScN films: 0.8% off on 13 values (mark 1%); the changes are 31% off; 9 of 9 go the right way. This met our marks.", "The ratio c/a, against AlScN, AlBN, GaScN and ZnMgO films: 0.9% off on 20 values (mark 1.5%); the changes are 33% off; 12 of 12 go the right way. This met our marks.", "The HSE06 gap, against AlScN, AlBN, AlYN and ZnMgO films: 12% off on 13 values (mark 10%); the changes are 39% off; 7 of 8 go the right way. This missed our marks.", "The dopant's share past which rock salt is lower than wurtzite, against where it first appears in films: 33% off on 4 values (mark 25%). This missed our marks. It's 49% against 35 to 40% in AlScN, 37% against 58% in ZnMgO, and 19% against 30% in AlCrN.", "Other dopants weren't checked, nor the effects of vacancies or strain.", "VASP's r²SCAN+rVV10 differs by 1% on 7 energies (of 339 meV per formula unit on average).", "In undoped crystals, on 33 energies (of 350 meV per formula unit on average), the differences from the RPA are 3% for r²SCAN+rVV10, 5% for r²SCAN, 9% for PBEsol, 6% for LDA and 4% for HSE06.", "A doped cell's stress-free phases are searched twice, the second time harder. So a lower form may remain.", "Another quasi-random arrangement of the dopants changed 36 energies between phases by 5% on average, and 27 meV per formula unit at most."], "energy_over_the_wurtzite_phase_meV_per_formula_unit": {"layered hexagonal (held flat)": {"r²SCAN+rVV10": 193.6, "r²SCAN": 204.3, "PBEsol": 159.4, "LDA": 155.8, "HSE06": 194.9, "methods_agree_on_the_sign": "yes"}, "rock salt": {"r²SCAN+rVV10": 296.8, "r²SCAN": 342.8, "PBEsol": 222.8, "LDA": 209.5, "HSE06": 310.8, "methods_agree_on_the_sign": "yes"}, "zinc blende": {"r²SCAN+rVV10": 64.4, "r²SCAN": 64.4, "PBEsol": 57.9, "LDA": 58.5, "HSE06": 68.7, "methods_agree_on_the_sign": "yes"}}, "lowest_of_these": {"r²SCAN+rVV10": "wurtzite", "r²SCAN": "wurtzite", "PBEsol": "wurtzite", "LDA": "wurtzite", "HSE06": "wurtzite"}, "changes": {"from": "AlN with Sc on 16.7% of the cation sites, stress-free", "the layered hexagonal (held flat) phase's energy over the wurtzite phase's, in meV per formula unit": {"r²SCAN+rVV10": 50.9, "r²SCAN": 51.0, "PBEsol": 54.1, "LDA": 57.8, "HSE06": 54.3, "methods_agree_on_the_sign": "yes"}, "the rock salt phase's energy over the wurtzite phase's, in meV per formula unit": {"r²SCAN+rVV10": 90.4, "r²SCAN": 92.7, "PBEsol": 104.4, "LDA": 109.9, "HSE06": 106.5, "methods_agree_on_the_sign": "yes"}, "the zinc blende phase's energy over the wurtzite phase's, in meV per formula unit": {"r²SCAN+rVV10": -11.7, "r²SCAN": -11.4, "PBEsol": -12.8, "LDA": -14.1, "HSE06": -11.6, "methods_agree_on_the_sign": "yes"}, "the wurtzite phase's gap, in eV": {"r²SCAN+rVV10": -0.79, "r²SCAN": -0.8, "PBEsol": -0.81, "LDA": -0.61, "HSE06": -0.93, "methods_agree_on_the_sign": "yes"}, "the wurtzite phase's last filled and first empty levels, in eV": {"HSE06": [0.31, -0.62]}}, "phases": {"wurtzite": {"search": "PET-MAD relaxed 51 starts, of which 51 kept this phase, and r²SCAN+rVV10 refined 2.", "r²SCAN+rVV10": {"a_A": 3.229, "c_A": 5.104, "c_over_a": 1.581, "mean_u": 0.3854, "least_and_most_buckling_of_a_column_A": [0.39, 0.69], "volume_per_cation_site_A3": 23.04, "by_element": {"Al": {"coordination": 4.0, "bond_A": 1.905, "bader_charge_e": 2.49}, "In": {"coordination": 4.0, "bond_A": 2.121, "bader_charge_e": 1.54}, "Sc": {"coordination": 4.0, "bond_A": 2.074, "bader_charge_e": 1.89}, "N": {"coordination": 3.8, "bond_A": 1.939, "bader_charge_e": -2.27}}}, "r²SCAN": {"a_A": 3.233, "c_A": 5.114}, "PBEsol": {"a_A": 3.233, "c_A": 5.108}, "LDA": {"a_A": 3.207, "c_A": 5.065}, "gap_eV": {"r²SCAN+rVV10": 3.47, "r²SCAN": 3.48, "PBEsol": 2.93, "LDA": 3.12, "HSE06": 4.23}}, "layered hexagonal (held flat)": {"r²SCAN+rVV10": {"a_A": 3.412, "c_A": 4.331, "c_over_a": 1.27, "mean_u": 0.5, "least_and_most_buckling_of_a_column_A": [0.0, 0.0], "volume_per_cation_site_A3": 21.83, "by_element": {"Al": {"coordination": 4.4, "bond_A": 1.966, "bader_charge_e": 2.51}, "In": {"coordination": 4.8, "bond_A": 2.162, "bader_charge_e": 1.62}, "Sc": {"coordination": 4.8, "bond_A": 2.108, "bader_charge_e": 1.89}, "N": {"coordination": 4.4, "bond_A": 2.003, "bader_charge_e": -2.3}}}, "r²SCAN": {"a_A": 3.416, "c_A": 4.341}, "PBEsol": {"a_A": 3.419, "c_A": 4.327}, "LDA": {"a_A": 3.393, "c_A": 4.285}, "gap_eV": {"r²SCAN+rVV10": 2.63, "r²SCAN": 2.64, "PBEsol": 2.16, "LDA": 2.22, "HSE06": 3.38}, "last_filled_and_first_empty_levels'_shifts_from_the_wurtzite_phase_eV": {"HSE06": [1.08, 0.23]}}, "rock salt": {"search": "PET-MAD relaxed 51 starts, of which 51 kept this phase, and r²SCAN+rVV10 refined 2.", "r²SCAN+rVV10": {"a_A": 4.216, "volume_per_cation_site_A3": 18.74, "by_element": {"Al": {"coordination": 5.8, "bond_A": 2.061, "bader_charge_e": 2.52}, "Sc": {"coordination": 5.9, "bond_A": 2.17, "bader_charge_e": 1.9}, "In": {"coordination": 5.9, "bond_A": 2.207, "bader_charge_e": 1.7}, "N": {"coordination": 5.7, "bond_A": 2.09, "bader_charge_e": -2.32}}}, "r²SCAN": {"a_A": 4.223}, "PBEsol": {"a_A": 4.22}, "LDA": {"a_A": 4.185}, "gap_eV": {"r²SCAN+rVV10": 2.63, "r²SCAN": 2.65, "PBEsol": 2.2, "LDA": 2.13, "HSE06": 3.53}, "last_filled_and_first_empty_levels'_shifts_from_the_wurtzite_phase_eV": {"HSE06": [0.83, 0.13]}}, "zinc blende": {"search": "PET-MAD relaxed 51 starts, of which 51 kept this phase, and r²SCAN+rVV10 refined 2.", "r²SCAN+rVV10": {"a_A": 4.522, "volume_per_cation_site_A3": 23.12, "by_element": {"Al": {"coordination": 4.0, "bond_A": 1.907, "bader_charge_e": 2.49}, "Sc": {"coordination": 4.0, "bond_A": 2.068, "bader_charge_e": 1.87}, "In": {"coordination": 4.0, "bond_A": 2.125, "bader_charge_e": 1.49}, "N": {"coordination": 3.8, "bond_A": 1.942, "bader_charge_e": -2.26}}}, "r²SCAN": {"a_A": 4.529}, "PBEsol": {"a_A": 4.527}, "LDA": {"a_A": 4.49}, "gap_eV": {"r²SCAN+rVV10": 3.37, "r²SCAN": 3.39, "PBEsol": 2.86, "LDA": 2.93, "HSE06": 4.1}, "last_filled_and_first_empty_levels'_shifts_from_the_wurtzite_phase_eV": {"HSE06": [-0.11, -0.25]}}}, "r²SCAN+rVV10_structure_of_the_wurtzite_phase": {"cell_A": [[9.686, 0.0, 0.0], [0.0, 11.184, 0.0], [0.0, 0.0, 10.208]], "fractional_positions": {"Al": "0.0042 0.9999 0.0011; 0.1664 0.2445 0.0054; 0.9977 0.1608 0.2470; 0.1661 0.4085 0.2470; 0.9936 0.0007 0.4990; 0.9983 0.1567 0.7553; 0.0074 0.4997 0.0050; 0.1654 0.7555 0.9969; 0.1622 0.9248 0.2483; 0.9992 0.5013 0.5031; 0.1616 0.7578 0.5060; 0.9995 0.6736 0.7558; 0.1626 0.9212 0.7521; 0.3290 0.9980 0.0021; 0.4976 0.2477 0.0023; 0.3368 0.1663 0.2440; 0.5012 0.4040 0.2567; 0.5067 0.2423 0.4991; 0.3361 0.1555 0.7577; 0.3310 0.4950 0.0156; 0.4955 0.7572 0.9991; 0.5031 0.9238 0.2504; 0.5025 0.7556 0.5032; 0.5000 0.9193 0.7497; 0.8366 0.2445 0.0020; 0.6662 0.1634 0.2523; 0.6699 0.0026 0.5006; 0.8310 0.2438 0.5005; 0.6669 0.1614 0.7476; 0.8384 0.7575 0.9940; 0.8336 0.9270 0.2477; 0.6661 0.4980 0.5024; 0.6675 0.6775 0.7539; 0.8376 0.9193 0.7526", "In": "0.1654 0.2441 0.4979; 0.1680 0.4123 0.7578; 0.0023 0.6722 0.2471; 0.8352 0.4133 0.7467; 0.6631 0.5000 0.9972; 0.8291 0.7522 0.5053", "Sc": "0.3343 0.9955 0.4927; 0.4992 0.4092 0.7426; 0.3320 0.6756 0.2403; 0.3341 0.5048 0.4804; 0.3339 0.6736 0.7482; 0.6661 0.0017 0.9931; 0.8359 0.4083 0.2510; 0.6638 0.6725 0.2441", "N": "0.0004 0.0022 0.1874; 0.1653 0.2429 0.1941; 0.9834 0.1582 0.4325; 0.1507 0.4218 0.4314; 0.9988 0.9987 0.6885; 0.1674 0.2279 0.7068; 0.0010 0.1635 0.9432; 0.1691 0.4124 0.9658; 0.0121 0.4927 0.1862; 0.1691 0.7723 0.1779; 0.0130 0.6616 0.4530; 0.1481 0.9154 0.4352; 0.0041 0.5179 0.6864; 0.1531 0.7620 0.6935; 0.0024 0.6653 0.9451; 0.1659 0.9194 0.9397; 0.3330 0.0021 0.1947; 0.5033 0.2445 0.1895; 0.3510 0.1685 0.4273; 0.5144 0.4037 0.4456; 0.3317 0.9952 0.6984; 0.4988 0.2283 0.6856; 0.3334 0.1628 0.9473; 0.4787 0.4075 0.9463; 0.3361 0.4854 0.2066; 0.4992 0.7696 0.1815; 0.3312 0.6910 0.4500; 0.5177 0.9135 0.4375; 0.3368 0.5042 0.6799; 0.5130 0.7615 0.6892; 0.3320 0.6622 0.9613; 0.4848 0.9148 0.9356; 0.6655 0.0038 0.1965; 0.8319 0.2324 0.1874; 0.6686 0.1648 0.4411; 0.8338 0.4142 0.4603; 0.6693 0.9975 0.6958; 0.8354 0.2300 0.6865; 0.6664 0.1814 0.9339; 0.8524 0.4082 0.9577; 0.6549 0.4924 0.2052; 0.8308 0.7704 0.1795; 0.6481 0.6575 0.4455; 0.8314 0.9307 0.4353; 0.6621 0.5181 0.6903; 0.8345 0.7548 0.7138; 0.6651 0.6858 0.9417; 0.8485 0.9181 0.9370"}}, "run_times": ["one phase's search with PET-MAD, and its r²SCAN+rVV10 relaxations in our DFT code, 6 runs (96 atoms): 94 to 223 s each on 8 vCPUs (AMD EPYC).", "one route's r²SCAN+rVV10 relaxations and elastic bands in our DFT code, with starts and steps from PET-MAD (96 atoms): 955 s on 8 vCPUs (AMD EPYC).", "r²SCAN+rVV10 single points in our DFT code, with a search for lower electronic states and Bader charges (96 atoms): 280 s on 16 vCPUs (AMD EPYC).", "the phases, bands and saddle relaxed again in r²SCAN, in our DFT code, with steps from PET-MAD (96 atoms): 319 s on 8 vCPUs (AMD EPYC).", "r²SCAN single points in our DFT code, with a search for lower electronic states (96 atoms): 165 s on 16 vCPUs (AMD EPYC).", "the phases, bands and saddle relaxed again in PBEsol, in our DFT code, with steps from PET-MAD (96 atoms): 267 s on 8 vCPUs (AMD EPYC).", "PBEsol single points in our DFT code, with a search for lower electronic states (96 atoms): 33 s on 16 vCPUs (AMD EPYC).", "the phases, bands and saddle relaxed again in LDA, in our DFT code, with steps from PET-MAD (96 atoms): 329 s on 8 vCPUs (AMD EPYC).", "LDA single points in our DFT code, with a search for lower electronic states (96 atoms): 135 s on 16 vCPUs (Intel Xeon).", "HSE06 single points in our DFT code, with a search for lower electronic states (96 atoms): 33 s on one H200."]}